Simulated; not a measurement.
{"formula": "K3Sm2ErSe6", "space_group": "C2/m", "property": "refractive index and optical absorption", "method": {"name": "r²SCAN+rVV10 by independent particles, moved to HSE06's gap, without excitons, local fields, phonons or spin–orbit coupling", "program": "our DFT code", "known_error": "We have no test with 4f electrons held in the core, and in our tests on 54 other crystals with direct gaps over 1.2 eV, it missed the refractive index measured below the gap by 3% on average."}, "notes": ["The 4f electrons of Sm and Er are held in the core, so every transition from or to them is missing, and the real crystal can absorb light below these onsets.", "The onsets share the error of HSE06's gap. In our tests on six semiconductors with 4f electrons in the core, HSE06's gap was narrower than the measured one, mostly an edge of absorption, by 0.35 eV on average and by up to 0.6.", "Coordinates of k are in the reciprocal axes of the conventional cell.", "The remaining notes are on the crystal's structure and ground state.", "Sm and Er are calculated as trivalent, with their 4f electrons held in the core, so those moments and levels are left out. Their PAW files are pslibrary's, regenerated with an added f projector that was set by agreement with VASP.", "Sm's empty 4f level may really lie below the conduction band, and narrow the gap.", "The gap in r²SCAN+rVV10 is usually too narrow, unless a real 4f level lies inside it."], "values": {"refractive_index_at_long_wavelengths": 2.29, "electronic_permittivity": 5.23, "refractive_index_at_589_nm": 2.44, "refractive_index_at_589_nm_by_polarisation": {"perpendicular to the ab plane": 2.31, "along b": 2.5, "along a": 2.5}, "birefringence_at_long_wavelengths": 0.132, "birefringence_at_589_nm": 0.183, "abbe_number": 11, "onset_of_direct_absorption_at_1_per_μm_eV": 3.4, "onset_above_band_gap_eV": 0.73, "onset_of_direct_absorption_at_10_per_μm_eV": 3.52, "direct_absorption_at_589_nm_per_μm": 0, "efficiency_of_an_ideal_solar_cell_0.5_μm_thick_by_direct_absorption_percent": 1.4}, "structure": {"cell": {"a": 7.297, "b": 12.644, "c": 7.94, "beta": 107.85}, "sites": [["K", "2a", 0, 0, 0], ["K", "4g", 0, 0.3318, 0], ["Sm", "4h", 0, 0.1664, 0.5], ["Er", "2d", 0, 0.5, 0.5], ["Se", "4i", 0.2439, 0, 0.71], ["Se", "8j", 0.2329, 0.3369, 0.7095]], "relaxed_in": "r²SCAN+rVV10", "starting_structure": "a calculated one from the Alexandria database"}, "ground_state": {"method": "r²SCAN+rVV10", "program": "our DFT code", "energy_above_hull_meV_per_atom": 2, "magnetic_order_without_4f_moments": "none"}, "notes_on_the_results": {"notes": ["Every transition is moved up by 0.51 eV, which makes the least direct gap 3.17 eV, as in HSE06. The band gap in HSE06 is 2.67 eV, and without phonons nothing is absorbed between the two.", "The transition across r²SCAN+rVV10's least direct gap, at a point near k = (0, 0.85, 0), is forbidden or nearly so: its Kane energy 2|p|²/m is under 0.01 eV. The first transition at that point whose mean Kane energy is 1 eV or more lies 0.43 eV higher.", "Some polarisation reaches 1 per μm at 3.39 eV, and at 3.48 eV all of them do, a spread of 0.09 eV. The first polarisation lies along a and the last perpendicular to the ab plane, 86° apart.", "Up to 10 eV, the mean ε₂, smoothed by 0.1 eV, has peaks of 9.2 at 4.0 eV, 8.0 at 6.7 eV and 8.2 at 7.5 eV.", "Sunlight (AM1.5G) offers 4.3 mA/cm² above the band gap of 2.67 eV, of which a film 500 nm thick on a mirror, with no reflection at its front, absorbs 0.6 by direct transitions. With only the radiative loss of a perfect absorber with that gap, a film's efficiency would be 1.4%. With so indirect a gap a real film also absorbs with a phonon's help, as silicon does, and could be far more efficient."]}, "run_times": {"this_property": ["Our DFT code, HSE06 single point with band energies (12 atoms, 30 k-points, bands at 6 k-points): 3.7 min on 16 vCPUs (Intel Xeon).", "Our DFT code, r²SCAN+rVV10 single point with independent-particle optics (12 atoms, 60 k-points, 30-point k-mesh for the optics, 155 bands, k·p interpolation between the k-points): 2.3 min on 4 vCPUs (Intel Xeon).", "Our DFT code, r²SCAN+rVV10 single point with independent-particle optics (12 atoms, 60 k-points, 1 k-point for the optics, 42 empty bands): 51 s on 4 vCPUs (Intel Xeon).", "Together these used 71 vCPU-minutes."]}}